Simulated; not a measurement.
{"material": "amorphous SiO₂/largely crystalline HfO₂ with an oxide layer of 75% Yb and 25% Sr", "family": "dipole layers between amorphous silica and largely crystalline hafnia", "design": {"dopant": "Yb", "codopant": "Sr", "share": 25}, "added_cations_1e14_per_cm2": {"Sr": 1.81, "Yb": 5.44}, "method": "Learned potentials made this structure. NEP89 quenched the two films, and PET-MAD relaxed them, and then, with every mass set to 25 u, melted the middle of the stack at 5000 K, held it at 3200 K for 4.5 ps, cooled it to 1400 K in 9 ps and then to 100 K, and relaxed it. r²SCAN in VASP at 420 eV (PAW, Γ point, dipole correction) then relaxed it for up to 12 steps, towards 0.12 eV/Å. Atoms tagged 0 stayed where the potentials put them, and those tagged 2 moved as one body. A threshold shift is the vacuum step of a blank, which is the same stack with a layer of HfO₂, less this stack's. The learned potential is poor for open 4f shells, so it melted Lu in place of Yb, and only the DFT relaxation tells the two apart. There Yb is trivalent, with its 4f electrons held in the core, so their levels are left out of the gap. Our DFT code has no PAW file of Eu, Gd or Yb with 4f in the core, so VASP calculated these cells. The undoped ones are our DFT code's.", "check_against_measurements": "This method missed its check: for six elements, differences between mean shifts were 0.32 V off, where 0.25 was allowed and predicting no change gives 0.44. That supports a large change's direction, and not its size. The other quantities are unchecked. Measured with Sr alone, in other stacks: the most negative of five caps of unknown dose (Kirsch et al., Applied Physics Letters, 2008), whose shifts were 0.25 to 0.6 V in size (Sivasubramani et al., VLSI Symposium 2007). No measured shift was compared for Yb.", "limits": "There is no silicon channel, gate metal or fixed charge, and the layer was put at the interface by hand. The potentials have no explicit long-range electrostatics. PET-MAD's energies favour large dipoles more than r²SCAN's do, so it probably exaggerates differences between layers. The slab's free faces can set its gap. The melt's height is fixed by an assumed volume for each oxide, which the added thickness mostly repeats.", "note": "This is one small glass. Its step scatters from glass to glass by 0.6 to 1.2 V, depending on the layer, so only the mean of many is a prediction. A state's shares are of its weight inside VASP's PAW spheres, and another division would give other shares.", "zero_of_the_shifts": "The blank only adds HfO₂ to HfO₂, which should shift nothing, yet its vacuum step lies 0.26 ± 0.05 V from that of the stack with no layer, for an unknown cause. So the zero of these shifts is unsure by about that much, and those from the blank were mostly more negative than the measured ones.", "threshold_shift_of_all_cells_V": {"mean": -0.468, "standard_error": 0.078, "cells": 127, "mean_from_the_stack_with_no_layer": -0.205}, "r2SCAN": {"vacuum_step_hafnia_less_silica_eV": -1.471, "slab_gap_eV": 3.69, "highest_filled_state_shares": {"Si": 0.0, "O": 0.99, "Hf": 0.0, "Sr": 0.0, "Yb": 0.01}, "lowest_empty_state_shares": {"Si": 0.0, "O": 0.16, "Hf": 0.82, "Sr": 0.0, "Yb": 0.02}, "threshold_shift_V": -0.308, "largest_force_left_eV_per_angstrom": 0.193, "dopants": {"Sr": {"effective_coordination_number": 6.33, "oxygen_bond_angstrom": 2.62, "share_of_its_oxygens_on_Si": 0.58, "share_of_its_oxygens_on_Hf": 0.42}, "Yb": {"effective_coordination_number": 4.99, "oxygen_bond_angstrom": 2.195, "share_of_its_oxygens_on_Si": 0.52, "share_of_its_oxygens_on_Hf": 0.56}}, "Si_O_Si_bridges": 43, "oxygens_on_one_Si": 11, "O_O_bonds": 0}, "structure_from_the_learned_potentials": {"cell_angstrom": [10.5, 10.5, 29.0], "elements": "Si O O Si O O O O O O O O O O Si O O O O Si O Si O Si O O O Si O O Si O Si Si O O O O O Si O O Si Si Si Si Si O O O O O O Si Si O O O Si Si Si Si O O O O O O Si Si O O O O O Hf O O Hf Hf O O O Hf Hf O Hf O Hf O O Hf O O O O O O O O O O Hf Hf O Hf O Hf Hf Hf O O Hf O O O O O O O O Hf O O O O O O Hf O O Hf O Hf Hf O Hf O Hf Hf Hf O O O O O Sr Yb O Yb O Yb Sr Yb O O Yb Yb O O O O O", "tags": "0110000011001011011111110101001001100110111010111110011011000011000001101222211212122212221112222212212111211111211122111211212112221111222121221111111111111111111", "positions_angstrom": [[5.218, 5.362, 7.915], [7.1, 4.531, 11.413], [8.765, 3.468, 9.293], [4.324, 3.213, 6.026], [1.137, 1.319, 5.842], [6.629, 0.207, 6.044], [0.399, 10.289, 7.996], [4.559, 6.758, 7.356], [0.309, 5.006, 9.764], [2.529, 2.586, 12.996], [2.836, 3.386, 5.384], [2.194, 7.564, 6.572], [0.881, 9.086, 10.18], [7.838, 1.337, 8.162], [1.702, 2.036, 9.141], [8.514, 6.071, 9.852], [4.456, 1.588, 6.155], [9.19, 9.678, 9.639], [4.597, 3.869, 11.424], [7.846, 0.454, 12.078], [5.429, 5.43, 9.497], [3.946, 10.24, 9.189], [2.851, 0.91, 9.1], [3.722, 1.963, 14.012], [0.028, 6.51, 5.424], [9.309, 10.219, 11.973], [10.154, 7.907, 7.577], [7.826, 6.026, 11.338], [5.563, 3.87, 5.15], [4.366, 4.037, 7.449], [0.983, 2.094, 12.678], [4.326, 9.26, 6.204], [7.028, 4.199, 5.852], [9.36, 4.948, 9.043], [0.985, 0.584, 12.076], [3.38, 8.829, 8.568], [7.637, 2.713, 6.06], [4.498, 8.686, 13.083], [4.593, 0.768, 13.281], [1.472, 2.885, 6.121], [2.112, 3.19, 10.22], [4.375, 10.111, 10.767], [4.26, 7.563, 14.259], [0.607, 7.782, 6.254], [1.107, 4.247, 10.926], [0.201, 0.11, 6.375], [10.451, 10.435, 10.676], [4.476, 3.317, 14.365], [0.26, 2.048, 14.13], [7.854, 1.114, 13.533], [6.591, 9.886, 12.183], [1.792, 2.91, 7.712], [9.182, 0.542, 6.063], [5.793, 4.165, 10.469], [7.681, 2.278, 9.432], [9.522, 5.233, 7.473], [6.204, 2.934, 9.494], [0.346, 1.358, 9.823], [10.381, 8.952, 8.809], [7.81, 1.194, 6.56], [5.103, 0.162, 6.596], [3.623, 8.076, 7.143], [8.771, 6.033, 12.694], [7.802, 1.495, 10.855], [5.194, 0.178, 8.204], [0.514, 9.245, 5.54], [6.644, 5.122, 7.147], [0.252, 3.848, 5.648], [9.777, 5.136, 5.886], [4.947, 9.997, 12.26], [0.148, 3.254, 11.883], [8.309, 4.967, 5.164], [8.905, 8.766, 18.429], [5.431, 8.545, 22.025], [5.432, 5.826, 21.841], [1.934, 7.08, 23.422], [1.934, 5.826, 21.841], [9.113, 5.85, 18.817], [9.092, 7.412, 19.958], [5.429, 1.825, 23.414], [5.237, 2.174, 18.863], [3.679, 0.532, 23.779], [9.112, 0.034, 15.921], [7.18, 9.662, 22.311], [0.182, 4.417, 22.328], [1.928, 3.3, 22.032], [5.343, 4.014, 19.457], [7.178, 2.972, 23.848], [8.928, 1.825, 23.417], [8.931, 3.303, 22.036], [7.182, 4.152, 20.222], [8.984, 1.825, 17.07], [6.804, 7.212, 11.592], [7.18, 8.226, 23.845], [1.924, 0.576, 21.828], [8.935, 5.831, 21.847], [8.928, 0.578, 21.828], [1.933, 8.547, 22.024], [5.464, 5.774, 18.445], [0.179, 2.971, 23.85], [5.429, 0.574, 21.827], [3.539, 4.399, 20.162], [3.681, 4.415, 22.321], [2.014, 8.764, 19.598], [0.321, 4.335, 20.26], [5.582, 0.194, 18.686], [3.683, 8.228, 23.843], [1.868, 5.473, 19.507], [9.951, 5.592, 16.857], [9.037, 3.912, 19.519], [3.918, 9.465, 20.124], [2.114, 9.578, 17.84], [5.432, 7.078, 23.424], [3.212, 7.065, 19.465], [0.126, 7.383, 16.387], [1.332, 4.852, 17.647], [7.178, 0.53, 23.784], [3.684, 5.783, 23.796], [7.027, 10.017, 20.219], [7.445, 0.537, 17.876], [9.015, 3.811, 17.528], [3.682, 9.663, 22.307], [5.648, 8.558, 18.263], [4.066, 8.269, 15.715], [7.182, 5.783, 23.801], [8.098, 6.585, 16.326], [8.932, 8.549, 22.033], [0.444, 1.802, 16.942], [8.808, 0.023, 19.617], [5.432, 3.299, 22.029], [0.189, 5.784, 23.804], [1.928, 1.825, 23.415], [7.172, 7.279, 20.289], [5.26, 7.517, 19.864], [8.97, 8.502, 16.302], [1.587, 9.516, 14.781], [0.183, 9.665, 22.309], [0.176, 0.53, 23.784], [8.934, 7.082, 23.429], [2.944, 9.954, 16.122], [7.181, 4.417, 22.326], [0.706, 7.146, 19.709], [3.679, 2.972, 23.845], [0.186, 8.228, 23.843], [5.644, 6.694, 14.455], [9.21, 1.902, 19.215], [0.612, 6.791, 13.746], [3.623, 4.708, 12.95], [7.666, 2.413, 15.748], [10.305, 10.365, 14.088], [0.078, 9.608, 20.214], [7.398, 7.717, 13.531], [8.549, 3.57, 13.739], [1.398, 3.131, 15.897], [3.08, 6.568, 13.884], [6.994, 8.844, 15.541], [6.013, 7.159, 16.662], [6.757, 0.521, 15.522], [0.006, 4.662, 15.166], [4.901, 0.234, 16.777], [2.91, 1.437, 15.316], [1.789, 5.226, 11.977], [9.316, 8.443, 14.216]]}, "structure_after_r2SCAN": {"cell_angstrom": [10.5, 10.5, 29.0], "elements": "Si O O Si O O O O O O O O O O Si O O O O Si O Si O Si O O O Si O O Si O Si Si O O O O O Si O O Si Si Si Si Si O O O O O O Si Si O O O Si Si Si Si O O O O O O Si Si O O O O O Hf O O Hf Hf O O O Hf Hf O Hf O Hf O O Hf O O O O O O O O O O Hf Hf O Hf O Hf Hf Hf O O Hf O O O O O O O O Hf O O O O O O Hf O O Hf O Hf Hf O Hf O Hf Hf Hf O O O O O Sr Yb O Yb O Yb Sr Yb O O Yb Yb O O O O O", "tags": "0110000011001011011111110101001001100110111010111110011011000011000001101222211212122212221112222212212111211111211122111211212112221111222121221111111111111111111", "positions_angstrom": [[5.218, 5.362, 7.915], [7.129, 4.568, 11.379], [8.806, 3.484, 9.298], [4.324, 3.213, 6.026], [1.137, 1.319, 5.842], [6.629, 0.207, 6.044], [0.399, 10.289, 7.996], [4.559, 6.758, 7.356], [0.364, 5.034, 9.715], [2.566, 2.62, 12.939], [2.836, 3.386, 5.384], [2.194, 7.564, 6.572], [0.884, 9.092, 10.176], [7.838, 1.337, 8.162], [1.716, 2.042, 9.131], [8.558, 6.1, 9.839], [4.456, 1.588, 6.155], [9.188, 9.686, 9.631], [4.668, 3.806, 11.463], [7.863, 0.481, 12.04], [5.396, 5.426, 9.505], [3.946, 10.241, 9.182], [2.846, 0.901, 9.084], [3.73, 1.998, 13.979], [0.028, 6.51, 5.424], [9.339, 10.274, 11.95], [10.154, 7.907, 7.577], [7.848, 6.062, 11.31], [5.563, 3.87, 5.15], [4.366, 4.037, 7.449], [1.02, 2.134, 12.622], [4.326, 9.26, 6.204], [7.028, 4.199, 5.852], [9.395, 4.963, 9.04], [1.021, 0.618, 12.027], [3.38, 8.829, 8.568], [7.637, 2.713, 6.06], [4.51, 8.723, 13.055], [4.631, 0.809, 13.264], [1.472, 2.885, 6.121], [2.159, 3.196, 10.195], [4.376, 10.132, 10.757], [4.272, 7.595, 14.218], [0.607, 7.782, 6.254], [1.17, 4.283, 10.875], [0.201, 0.11, 6.375], [10.468, 10.462, 10.651], [4.439, 3.365, 14.395], [0.291, 2.086, 14.07], [7.854, 1.151, 13.484], [6.61, 9.914, 12.148], [1.792, 2.91, 7.712], [9.182, 0.542, 6.063], [5.814, 4.166, 10.463], [7.708, 2.304, 9.41], [9.522, 5.233, 7.473], [6.236, 2.97, 9.456], [0.344, 1.386, 9.798], [10.381, 8.952, 8.809], [7.81, 1.194, 6.56], [5.103, 0.162, 6.596], [3.623, 8.076, 7.143], [8.797, 6.07, 12.662], [7.82, 1.526, 10.83], [5.194, 0.178, 8.204], [0.514, 9.245, 5.54], [6.644, 5.122, 7.147], [0.252, 3.848, 5.648], [9.777, 5.136, 5.886], [4.971, 10.029, 12.238], [0.198, 3.305, 11.831], [8.309, 4.967, 5.164], [8.866, 8.838, 18.32], [5.414, 8.649, 21.856], [5.415, 5.93, 21.672], [1.917, 7.184, 23.254], [1.916, 5.931, 21.672], [9.076, 5.921, 18.682], [9.046, 7.471, 19.817], [5.412, 1.929, 23.245], [5.267, 2.283, 18.709], [3.662, 0.636, 23.61], [9.188, 0.093, 15.861], [7.163, 9.767, 22.142], [0.164, 4.522, 22.16], [1.911, 3.404, 21.863], [5.334, 4.118, 19.318], [7.16, 3.076, 23.68], [8.91, 1.929, 23.248], [8.913, 3.407, 21.867], [7.17, 4.248, 20.073], [9.026, 1.909, 16.961], [6.823, 7.245, 11.579], [7.162, 8.331, 23.676], [1.907, 0.68, 21.659], [8.917, 5.935, 21.678], [8.91, 0.682, 21.659], [1.915, 8.651, 21.856], [5.45, 5.876, 18.324], [0.161, 3.076, 23.681], [5.412, 0.678, 21.658], [3.526, 4.494, 20.012], [3.663, 4.519, 22.152], [1.984, 8.841, 19.472], [0.3, 4.444, 20.108], [5.61, 0.29, 18.535], [3.665, 8.332, 23.675], [1.859, 5.579, 19.372], [9.938, 5.658, 16.736], [9.024, 3.988, 19.386], [3.891, 9.544, 19.998], [2.129, 9.639, 17.72], [5.414, 7.183, 23.255], [3.194, 7.156, 19.339], [0.123, 7.455, 16.334], [1.337, 4.945, 17.526], [7.16, 0.634, 23.615], [3.667, 5.887, 23.627], [7.019, 10.113, 20.073], [7.449, 0.622, 17.738], [9.033, 3.884, 17.407], [3.664, 9.767, 22.138], [5.643, 8.662, 18.146], [4.103, 8.304, 15.674], [7.164, 5.888, 23.632], [8.113, 6.652, 16.167], [8.914, 8.654, 21.864], [0.486, 1.934, 16.869], [8.803, 0.105, 19.479], [5.414, 3.403, 21.861], [0.172, 5.888, 23.635], [1.91, 1.929, 23.247], [7.137, 7.37, 20.155], [5.221, 7.649, 19.745], [8.986, 8.576, 16.228], [1.664, 9.528, 14.672], [0.165, 9.769, 22.14], [0.159, 0.634, 23.616], [8.916, 7.186, 23.26], [2.99, 9.99, 16.03], [7.163, 4.521, 22.157], [0.675, 7.23, 19.569], [3.661, 3.077, 23.676], [0.168, 8.332, 23.674], [5.652, 6.719, 14.402], [9.192, 1.986, 19.09], [0.648, 6.852, 13.668], [3.665, 4.751, 12.923], [7.71, 2.475, 15.648], [10.368, 10.396, 14.033], [0.082, 9.717, 20.062], [7.451, 7.719, 13.523], [8.616, 3.609, 13.641], [1.438, 3.238, 15.807], [3.089, 6.599, 13.866], [7.026, 8.918, 15.459], [6.025, 7.224, 16.587], [6.799, 0.587, 15.417], [0.032, 4.731, 15.064], [4.918, 0.315, 16.639], [2.883, 1.457, 15.249], [1.867, 5.268, 11.91], [9.353, 8.512, 14.152]]}, "run_times": ["melt and quench of 2 cells with the learned potential PET-MAD, 64 runs (163 atoms): 2,283 to 5,986 s each on 4 vCPUs (AMD EPYC, Intel Xeon).", "r²SCAN relaxation in VASP, 127 runs (163 atoms): 1,312 to 5,011 s each on 16 vCPUs (AMD EPYC, Intel Xeon).", "HSE06 single point in VASP, 4 runs (163 atoms): 970 to 1,998 s each on 16 vCPUs (AMD EPYC)."]}